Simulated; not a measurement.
{"formula": "C12H24Cl2CuN4O18Sr2", "space_group": "P-1", "property": "relaxed structure and formation energy", "method": {"name": "r²SCAN+rVV10", "program": "dft", "known_error": "On molecular and organic crystals with hydrogen in our tests, none with a Hubbard U, it put 14 formation energies 0.1 eV per atom below their measured enthalpies, and made volumes 5% too small, on average. Its competing phases and elements may have used one too. Put on one zero, their energies agreed within 0.13 meV per atom in nine of ten, but about one magnetic run in fifty ended in another state."}, "notes": ["The hull is built from a list of measured and predicted phases of these elements, in the same method. Most of those were relaxed by a learned potential and then loosely by DFT, which in a few left the potential's cell as it was.", "In our tests the cohesive energies of 22 transition metals missed by 0.4 eV per atom on average, and a compound carries its elements' errors in proportion.", "The formation energy leaves out zero-point energy, which matters with so much hydrogen.", "An organic compound can lie far above the hull and still keep, since its bonds change only over high barriers.", "The groups are judged by their atoms' distances, and leave out bonds to metals.", "A label such as C1 counts that element's sites, in the structure's order.", "Our list of phases has no other structure of this formula, so none was compared.", "r²SCAN binds monovalent Cu in oxides too weakly against divalent Cu and the metal, by about 0.1 eV for each Cu atom in our test against measurement. So it makes Cu₂O unstable against CuO and Cu, though the real one is stable. r²SCAN binds monovalent Cu in halides too weakly against divalent Cu and the metal, by 0.3 to 0.5 eV for each Cu atom in our tests against measurement. So it makes the real CuCl, CuBr and CuI unstable, and halides with less Cu too stable.", "Without a U, the gap in r²SCAN+rVV10 of a compound with moments on an open d shell can be several times too narrow.", "r²SCAN+rVV10 can choose the wrong magnetic order, or give one to a crystal that really has none."], "caution": "Some of these results are doubtful; see the notes after them.", "structure": {"cell": {"a": 6.581, "b": 7.536, "c": 13.238, "alpha": 82.24, "beta": 80.1, "gamma": 80.64}, "sites": [["Sr", "2i", 0.2632, 0.1133, 0.4014], ["Cu", "1a", 0, 0, 0], ["C", "2i", 0.0108, 0.9443, 0.2091], ["C", "2i", 0.1594, 0.1537, 0.8064], ["C", "2i", 0.2761, 0.2347, 0.6146], ["C", "2i", 0.2828, 0.245, 0.7272], ["C", "2i", 0.3397, 0.2293, 0.9245], ["C", "2i", 0.4562, 0.3271, 0.8444], ["O", "2i", 0.034, 0.9651, 0.2974], ["O", "2i", 0.1146, 0.4431, 0.1244], ["O", "2i", 0.1352, 0.4247, 0.3248], ["O", "2i", 0.1234, 0.0009, 0.1255], ["O", "2i", 0.14, 0.8147, 0.5054], ["O", "2i", 0.1618, 0.3519, 0.5655], ["O", "2i", 0.398, 0.1057, 0.577], ["O", "2i", 0.4228, 0.0985, 0.2149], ["O", "2i", 0.406, 0.6969, 0.6462], ["N", "2i", 0.1889, 0.1483, 0.9046], ["N", "2i", 0.4267, 0.3369, 0.7469], ["H", "2i", -0.0022, 0.3931, 0.1081], ["H", "2i", 0.0229, 0.5054, 0.3612], ["H", "2i", 0.1137, 0.7227, 0.4667], ["H", "2i", 0.1559, 0.5281, 0.0649], ["H", "2i", 0.1228, 0.4445, 0.2512], ["H", "2i", 0.2374, 0.7546, 0.5522], ["H", "2i", 0.3182, 0.0785, 0.175], ["H", "2i", 0.3647, 0.2221, 1.0037], ["H", "2i", 0.3182, 0.741, 0.7066], ["H", "2i", 0.4262, 0.6002, 0.1393], ["H", "2i", 0.4898, 0.8225, 0.8312], ["H", "2i", 0.5497, 0.4313, 0.3317], ["Cl", "2i", 0.2614, 0.7022, 0.9339]], "relaxed_in": "r²SCAN+rVV10", "before_relaxation": {"source": "a measured one from the Crystallography Open Database", "space_group": "P-1", "cell": {"a": 6.596, "b": 7.787, "c": 13.435, "alpha": 83.41, "beta": 80.96, "gamma": 81.55}, "sites": [["Sr", "2i", 0.268, 0.1172, 0.3996], ["Cu", "1a", 0, 0, 0], ["C", "2i", 0.015, 0.9568, 0.2063], ["C", "2i", 0.1583, 0.1409, 0.8076], ["C", "2i", 0.2724, 0.2143, 0.6189], ["C", "2i", 0.2789, 0.2273, 0.7298], ["C", "2i", 0.336, 0.2285, 0.9227], ["C", "2i", 0.4482, 0.3209, 0.8443], ["O", "2i", 0.0443, 0.9733, 0.2929], ["O", "2i", 0.0896, 0.4594, 0.1329], ["O", "2i", 0.097, 0.4072, 0.3323], ["O", "2i", 0.1201, 0.0135, 0.1246], ["O", "2i", 0.1451, 0.8299, 0.4966], ["O", "2i", 0.1602, 0.3282, 0.5712], ["O", "2i", 0.3891, 0.0908, 0.5802], ["O", "2i", 0.4257, 0.1257, 0.216], ["O", "2i", 0.4336, 0.6699, 0.6256], ["N", "2i", 0.1882, 0.1411, 0.9041], ["N", "2i", 0.4208, 0.3218, 0.7485], ["H", "2i", 0.0009, 0.4136, 0.1043], ["H", "2i", 0.0021, 0.4907, 0.3633], ["H", "2i", 0.1032, 0.7415, 0.4696], ["H", "2i", 0.1329, 0.519, 0.0822], ["H", "2i", 0.134, 0.4384, 0.2767], ["H", "2i", 0.234, 0.7579, 0.5371], ["H", "2i", 0.3436, 0.1031, 0.1818], ["H", "2i", 0.356, 0.229, 0.991], ["H", "2i", 0.4097, 0.64, 0.6813], ["H", "2i", 0.452, 0.601, 0.1409], ["H", "2i", 0.4888, 0.8075, 0.8313], ["H", "2i", 0.4919, 0.4391, 0.3842], ["Cl", "2i", 0.2587, 0.7045, 0.9471]]}}, "values": {"formation_energy_eV_per_atom": -0.959, "energy_above_hull_meV_per_atom": 131, "cohesive_energy_eV_per_atom": 4.61, "band_gap_eV": 1.58, "gap_is_direct": true, "least_direct_gap_eV": 1.58, "density_g_per_cm3": 2.15, "volume_Å3_per_atom": 10.07, "magnetic_order": "ferromagnetic", "kind_of_order_is_decided_in_this_method": false, "net_moment_μB_per_formula_unit": 1.0, "covalent_groups_of_non_metals_per_formula_unit": {"C6H2N2O4": 2, "H2O": 10}, "dimensions_of_bonding": 2, "is_polar": false, "nearest_neighbours_Å": {"O–H": 0.97, "C–H": 1.08, "C–O": 1.24, "C–N": 1.33, "Cu–O": 1.97, "H–Cl": 2.08, "Sr–O": 2.5}, "neighbours": {"Sr": "9 O at 2.50 to 2.93 Å", "Cu": "2 O at 1.97 Å, 2 N at 1.98 Å and 2 Cl at 2.74 Å [CuO₂N₂Cl₂ octahedron, uneven bonds, angles 83 to 97°]", "C1 and C3": "2 O at 1.24 to 1.28 Å (125° apart) and 1 C at 1.49 to 1.51 Å", "C2 and C4": "1 N at 1.34 Å and 2 C at 1.39 to 1.51 Å", "C5 and C6": "1 H at 1.08 Å, 1 N at 1.33 Å and 1 C at 1.40 Å (N–C–C 120 to 122°)", "O1 and O6": "1 C at 1.24 to 1.25 Å and 1 Sr at 2.66 to 2.93 Å", "O2": "2 H at 0.98 Å (106° apart)", "O3, O8 and O9": "2 H at 0.97 to 0.98 Å (104 to 108° apart) and 1 Sr at 2.50 to 2.73 Å", "O4": "1 C at 1.28 Å and 1 Cu at 1.97 Å (C–O–Cu 114°)", "O5": "2 H at 0.97 and 0.98 Å (107° apart) and 2 Sr at 2.64 and 2.73 Å (Sr–O–Sr 110°)", "O7": "1 C at 1.25 Å and 2 Sr at 2.58 and 2.62 Å", "N1": "2 C at 1.33 and 1.34 Å (119° apart) and 1 Cu at 1.98 Å", "N2": "2 C at 1.33 and 1.34 Å (117° apart)", "H1, H4 and H11": "1 O at 0.98 Å, facing 1 Cl at 2.08 to 2.14 Å (O–H···Cl 168 to 177°)", "H2, H5 and H7": "1 O at 0.98 Å, facing 1 O at 1.69 to 1.75 Å (O–H···O 167 to 175°)", "H3": "1 O at 0.97 Å, facing 1 O at 2.11 Å (O–H···O 133°)", "H6": "1 O at 0.98 Å, facing 1 O at 1.77 Å (O–H···O 167°)", "H8 and H10": "1 C at 1.08 Å", "H9": "1 O at 0.97 Å, facing 1 O at 2.94 Å (O–H···O 125°, beyond van der Waals contact)", "H12": "1 O at 0.98 Å, facing 1 N at 1.92 Å (O–H···N 156°)", "Cl": "3 H (1 at 2.08, 1 at 2.12 and 1 at 2.14 Å) (bonded to other atoms) and 1 Cu at 2.74 Å"}, "shortest_distances_of_other_pairs_Å": {"Cu–C": 2.75, "Sr–C": 3.1}, "lowest_mixture_of_other_formulas": [{"formula": "NH4HCO3", "space_group": "Pccn", "share_of_atoms": 0.318, "formation_energy_eV_per_atom": -0.965, "structure_is_from": "the Materials Project"}, {"formula": "NH4Cl", "space_group": "P-43m", "share_of_atoms": 0.191, "formation_energy_eV_per_atom": -0.706, "structure_is_from": "the Materials Project"}, {"formula": "SrCO3", "space_group": "Pnma", "share_of_atoms": 0.159, "formation_energy_eV_per_atom": -2.512, "structure_is_from": "the Materials Project"}, {"formula": "H2O", "space_group": "R-3", "share_of_atoms": 0.143, "formation_energy_eV_per_atom": -1.067, "structure_is_from": "the Materials Project"}, {"formula": "C", "share_of_atoms": 0.103}, {"formula": "CO2", "space_group": "Pa-3", "share_of_atoms": 0.071, "formation_energy_eV_per_atom": -1.384, "structure_is_from": "the Materials Project"}, {"formula": "Cu", "share_of_atoms": 0.016}], "energy_above_that_mixture_meV_per_atom": 131}, "measured": ["The calculation began from the structure of COD 7219871 (Zhang et al., CrystEngComm, 2015, doi:10.1039/C5CE00126A)."], "notes_on_the_results": {"notes": ["DFT reaches this structure both by itself and after a learned potential has taken the relaxation's first steps. No distortion of lower symmetry was looked for, except any that an order of spins or orbitals brings, so the crystal may be unstable against one.", "The lowest orders that were compared lie within 1 meV per magnetic atom of each other, so in this method the crystal would order only below about 10 K, if at all, unless other pairs of spins couple more strongly.", "Its volume ends 5% smaller than in the measured structure from which it began. The calculation leaves out thermal and zero-point expansion.", "Through its 9 O, Sr shares edges with 2 Sr. Through its 2 O, 2 N and 2 Cl, Cu shares no corner. That count leaves out C.", "The strongest bonds, judged by their lengths, form layers and separate H₂O groups, and the shortest contact between those is O–H at 1.69 Å. Between atoms other than H it is O–O at 2.66 Å.", "The formation energy is relative to fcc Sr (ferromagnetic in r²SCAN+rVV10, unlike the real metal; the moments lower that metal by about 8 meV per Sr atom), fcc Cu, graphite, O₂ molecules, N₂ molecules, H₂ molecules and Cl₂ molecules.", "The magnetic order is undecided, since the lowest states are too close to rank with confidence.", "The band gap is direct, at the zone-boundary point k = (0, 0.5, 0). Both edges of the gap belong to the minority spin. The valence bands are as high at a point near k = (−0.23, 0.23, 0.29), to within 0.01 eV. Here k is in the reciprocal axes of the conventional cell."]}, "run_times": {"relaxation_and_ground_state": ["The learned potential PET-MAD, first guess at the structure, which DFT may not use (63 atoms): 67 s on 4 vCPUs (AMD EPYC).", "r²SCAN+rVV10 single point, 17 runs: from 9 s (63 atoms, 12 k-points, light settings) to 26 s (126 atoms, 9 k-points, spin-polarised, light settings) on 16 vCPUs (AMD EPYC), summing to 5.5 min.", "r²SCAN+rVV10 relaxation, 5 runs (spin-polarised): from 51 s (63 atoms, 12 k-points, 11 steps) to 97 s (63 atoms, 18 k-points, 15 steps) on 16 vCPUs (AMD EPYC), summing to 6.6 min.", "r²SCAN+rVV10 single point with band energies, 2 runs (63 atoms, 72 k-points, spin-polarised): 79 s (bands at 52 k-points) and 1.7 min (bands at 72 k-points) on 16 vCPUs (AMD EPYC).", "Together these used 4.1 vCPU-hours."]}}